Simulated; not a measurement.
{"formula": "LaRhAuAl2", "space_group": "P4/nmm", "property": "electric field gradients and quadrupole couplings", "method": {"name": "r²SCAN", "program": "dft", "known_error": "These runs use's own PAW data, which differ from the ground state's."}, "notes": ["The gradients are for atoms at rest. Vzz is the tensor's principal value of largest size. A coupling is the size of eQVzz/h, for the isotope's tabulated quadrupole moment Q (Stone, IAEA, INDC(NDS)-0833, 2021). A site's number counts its element's sites in the structure's order.", "Spin–orbit coupling is left out, which can move the gradients at and beside Au. In our tests it moved some heavy elements' by next to nothing, and Bi's in Bi₂Se₃ by over half.", "At La, Rh, Al1 and Al2, a coarser mesh of k-points may change the gradient by up to a quarter, or by 0.04 × 10²¹ V/m² where it is small."], "values": {"sites": {"La": {"Vzz_1e21_V_per_m2": 0.93, "asymmetry": 0.0, "isotope": "139La", "quadrupole_coupling_size_MHz": 4.64, "highest_NQR_line_MHz": 0.994}, "Rh": {"Vzz_1e21_V_per_m2": 7.93, "asymmetry": 0.0}, "Au": {"Vzz_1e21_V_per_m2": 4.3, "asymmetry": 0.0, "Vzz_axis": "along c (towards a neighbouring Al)", "isotope": "197Au", "quadrupole_coupling_size_MHz": 56.8, "highest_NQR_line_MHz": 28.4}, "Al1": {"Vzz_1e21_V_per_m2": -0.73, "asymmetry": 0.0, "isotope": "27Al", "quadrupole_coupling_size_MHz": 2.57, "highest_NQR_line_MHz": 0.772}, "Al2": {"Vzz_1e21_V_per_m2": -0.33, "asymmetry": 0.0, "isotope": "27Al", "quadrupole_coupling_size_MHz": 1.16, "highest_NQR_line_MHz": 0.348}}}, "structure": {"origin_choice": 2, "cell": {"a": 4.38, "c": 10.297}, "sites": [["La", "2c", 0.25, 0.25, 0.239], ["Rh", "2a", 0.75, 0.25, 0], ["Au", "2c", 0.25, 0.25, 0.6374], ["Al", "2b", 0.75, 0.25, 0.5], ["Al", "2c", 0.25, 0.25, 0.8895]], "relaxed_in": "r²SCAN", "starting_structure": "a calculated one from the Open Quantum Materials Database"}, "ground_state": {"method": "r²SCAN", "program": "dft", "energy_above_hull_meV_per_atom": 38, "magnetic_order": "none"}, "notes_on_the_results": {"notes": ["By Löwdin's projections in the DFT code, Au's d orbitals hold 9.52 electrons, and dxy + dx²−y² − (dxz + dyz)/2 − dz² is −0.01, with z along the axis of Vzz. These counts move charge from anions to cations, so they compare only between sites with like neighbours, and to about 0.03 electron. A positive imbalance makes Vzz more positive, but uneven p orbitals, which aren't counted, often outweigh it.", "The gradient at Au is less sure than the known error says. Those of linear gold(I) were 11 to 38% too small, and those of square-planar gold(III) up to 1.9 mm/s off, most of all where the measured one is near zero."]}, "run_times": {"this_property": ["r²SCAN single point with electric field gradients (10 atoms, 1,960 k-points): 50 s on 4 vCPUs (Intel Xeon).", "r²SCAN single point with electric field gradients on a coarser k-mesh as a check (10 atoms, 968 k-points): 45 s on 4 vCPUs (Intel Xeon).", "r²SCAN single point (10 atoms, 432 k-points): 21 s on 4 vCPUs (AMD EPYC).", "Together these used 7.7 vCPU-minutes."]}}